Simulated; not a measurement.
{"formula": "TiAuGa", "space_group": "P6_3/mmc", "property": "a calculation that gave no result", "of": {"calculation": "magnetocrystalline anisotropy", "settings": {"functional": "r2SCAN", "self-consistent": false}}, "method": {"name": "magnetocrystalline anisotropy, for the crystal as relaxed in r²SCAN", "program": "dft"}, "notes": ["The remaining notes are on the crystal's structure and ground state.", "r²SCAN can give a metal moments that are too large, or that the real one lacks, and can choose the wrong order."], "caution": "The crystal's structure or ground state is in some doubt; see the notes after the results.", "structure": {"cell": {"a": 4.385, "c": 5.915}, "sites": [["Ti", "2a", 0, 0, 0], ["Au", "2c", "1/3", "2/3", 0.25], ["Ga", "2d", "1/3", "2/3", 0.75]], "relaxed_in": "r²SCAN", "starting_structure": "a calculated one, made by putting other elements into a structure from the Materials Project or the Crystallography Open Database and relaxing it with the learned potential PET-OMat"}, "ground_state": {"method": "r²SCAN", "program": "dft", "energy_above_hull_meV_per_atom": 9, "magnetic_order": "antiferromagnetic"}, "notes_on_the_results": {"notes": ["The anisotropy is not settled, since the spins' response to spin–orbit coupling comes out unstable. An unstable response may be the method's fault, or the calculated collinear order may be no minimum.", "The remaining notes are on the crystal's structure and ground state.", "The crystal lies 9 meV per atom above another structure of this formula, one from our own calculations in space group P6_3mc.", "A non-collinear magnetic order, of which none was calculated, is likely to be lower.", "In its magnetic order, a distortion strains the crystal by up to 0.3%, which is averaged out in the structure that is given."]}, "run_times": {"this_calculation": ["r²SCAN single point with force-theorem magnetic anisotropy, stopped by an error, 3 runs (12 atoms, 250 k-points, spin-polarised): 41 to 86 s each on 16 vCPUs (AMD EPYC), summing to 3.0 min."]}}